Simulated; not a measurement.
{"formula": "LaCrSb3", "space_group": "Pbcm", "property": "Mössbauer parameters", "of": {"nucleus": "121Sb"}, "method": {"name": "r²SCAN+rVV10", "program": "dft", "known_error": "In our tests its isomer shifts missed 16 measured ones by 0.5 mm/s on average, and its quadrupole couplings missed 83 measured ones of various elements, three of them Sb's, by 10% in the median."}, "notes": ["The parameters are for atoms at rest. Velocities are for the γ ray of 37.13 keV. The coupling is eQVzz, for the ground level's tabulated quadrupole moment Q of −543 mb (Stone, IAEA, INDC(NDS)-0833, 2021). A site's number counts its element's sites in the structure's order.", "The hyperfine field rests on the calculated magnetic order, leaves out its orbital and dipolar parts, and isn't given as a value. At Sb in Pd₂MnSb it was 15% too large (Phys. Rev. C 13, OSTI 7362589).", "The isomer shift is against InSb, from the density at the nucleus by a straight line that is fitted to the measured shifts of 16 sites. In our tests that line put InSb itself at +0.47 mm/s, and not at zero. How well it ranks similar crystals hasn't been tested.", "Spin–orbit coupling is left out, which can move the gradients at and beside Sb. In our tests it moved some heavy elements' by next to nothing, and Bi's in Bi₂Se₃ by over half.", "The gradients are those of the magnetic state, whose order, uneven filling of the orbitals or slight distortion can give a site a gradient or an asymmetry that the structure's symmetry forbids.", "A range runs over a site's atoms, which the magnetic state makes differ.", "The remaining notes are on the crystal's structure and ground state.", "r²SCAN puts the magnetic metals Cr, Fe and Co too low in energy beside many of their compounds, so one that has been made can seem unstable, most of all where that element is among its competing phases.", "r²SCAN+rVV10 can give a metal moments that are too large, or that the real one lacks, and can choose the wrong order."], "caution": "The crystal's structure or ground state is in some doubt; see the notes after the results.", "values": {"sites": {"Sb1": {"isomer_shift_mm_per_s": -0.98, "quadrupole_coupling_mm_per_s": 17.31, "Vzz_1e21_V_per_m2": -39.5, "asymmetry": 0.02, "Vzz_axis": "along a", "contact_hyperfine_field_T": null}, "Sb2": {"isomer_shift_mm_per_s": 0.56, "quadrupole_coupling_mm_per_s": {"from": -9.59, "to": -7.12}, "Vzz_1e21_V_per_m2": {"from": 16.2, "to": 21.9}, "asymmetry": {"from": 0.02, "to": 0.12}, "contact_hyperfine_field_T": null}, "Sb3": {"isomer_shift_mm_per_s": {"from": -0.44, "to": -0.27}, "quadrupole_coupling_mm_per_s": {"from": -9.52, "to": 5.99}, "Vzz_1e21_V_per_m2": {"from": -13.7, "to": 21.7}, "asymmetry": {"from": 0.52, "to": 0.7}, "contact_hyperfine_field_T": null}}, "mean_isomer_shift_mm_per_s": -0.26}, "structure": {"cell": {"a": 13.405, "b": 6.248, "c": 6.183}, "sites": [["La", "4d", 0.1904, 0.004, 0.25], ["Cr", "4c", 0.5901, 0.25, 0], ["Sb", "4c", 0.9987, 0.25, 0], ["Sb", "4d", 0.2814, 0.5006, 0.25], ["Sb", "4d", 0.4356, 0.1083, 0.25]], "relaxed_in": "r²SCAN+rVV10", "starting_structure": "a calculated one from the Materials Project"}, "ground_state": {"method": "r²SCAN+rVV10", "program": "dft", "energy_above_hull_meV_per_atom": 25, "magnetic_order": "antiferromagnetic"}, "notes_on_the_results": {"notes": ["At Sb1 the calculation gives a contact hyperfine field of size 1.1 T.", "At Sb2 the calculation gives a contact hyperfine field of size 0.0 to 14.0 T.", "At Sb3 the calculation gives a contact hyperfine field of size 0.0 to 28.3 T.", "By Löwdin's projections, Sb1's valence shell holds 1.65 s and 3.39 p electrons, of which the p orbital along the axis of Vzz holds 1.39 electrons, and the two across it 1.00 each on average; Sb2's valence shell holds 1.59 s and 3.69 p electrons, of which the p orbital along the axis of Vzz holds 1.09 electrons, and the two across it 1.30 each on average; Sb3's valence shell holds 1.66 s and 3.45 p electrons, of which the p orbital along the axis of Vzz holds 1.01 electrons, and the two across it 1.22 each on average. These counts move charge from anions to cations, so they compare only between sites with like neighbours, and to about 0.03 electron. In our tests such counts followed large changes of a gradient, but not always those of about 10%. In a few test crystals an s electron was worth about −19 mm/s of shift, and a p electron +1.", "The remaining notes are on the crystal's structure and ground state.", "In its magnetic order, a distortion shifts atoms by up to 0.08 Å, which is averaged out in the structure that is given."]}, "run_times": {"this_property": ["r²SCAN+rVV10 single point with electric field gradients, 2 runs (40 atoms, spin-polarised): 4.3 min (60 k-points) and 7.0 min (112 k-points) on 16 vCPUs (AMD EPYC).", "r²SCAN+rVV10 single point (40 atoms, 80 k-points, spin-polarised): 8.7 min on 16 vCPUs (AMD EPYC).", "Together these used 5.3 vCPU-hours."]}}